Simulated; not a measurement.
{"formula": "Na6IrO6(O2)", "space_group": "P-1", "property": "band gap", "method": {"name": "HSE06, without phonons or spin–orbit coupling", "program": "The DFT code (and the DFT code for the ground state's spin–orbit coupling)", "known_error": "In our one test on a magnet of a 4d or 5d metal HSE06's gap was about 2 eV wider than the measured one, and in 44 magnetic insulators of 3d metals it missed by 0.7 eV on average."}, "notes": ["The least direct gap is taken within one spin.", "HSE06's band edges were sought on its k-mesh, at points where the ground state's bands lie at or near their edges, and where its own levels pointed to a narrower gap. So a place that symmetry doesn't fix is usually taken from those bands, and is only rough.", "HSE06 with spin–orbit coupling isn't set up here for magnets.", "Spin–orbit coupling, which is left out, may change this gap.", "An atomic sphere holds only a third to three quarters of a 4d or 5d ion's spin.", "Coordinates of k are in the reciprocal axes of the conventional cell.", "The remaining notes are on the crystal's structure and ground state.", "The ground state's two gaps alone don't show whether spin–orbit coupling has inverted the bands.", "The magnetic orders were compared without spin–orbit coupling, which is strong on Ir, and can change which is lowest.", "r²SCAN can give a metal moments that are too large, or that the real one lacks, and can choose the wrong order."], "caution": "Some of these results are doubtful; see the notes after them.", "values": {"band_gap_eV": 1.26, "gap_type": "indirect", "valence_top_at": "near k = (−0.49, 0.31, 0.2)", "conduction_bottom_at": "near k = (0.2, −0.2, 0)", "least_direct_gap_eV": 1.29, "least_direct_gap_at": "near k = (−0.49, 0.31, 0.12)", "band_gap_with_spin_orbit_eV": null, "sizes_of_the_largest_moments_within_atomic_spheres_μB": {"Ir": 0.83, "O": 0.31}}, "structure": {"cell": {"a": 5.713, "b": 5.757, "c": 5.887, "alpha": 95.21, "beta": 103.7, "gamma": 100.19}, "sites": [["Na", "2i", 0.1422, 0.557, 0.2666], ["Na", "2i", 0.281, 0.1023, 0.57], ["Na", "2i", 0.4242, 0.7327, 0.9039], ["Ir", "1a", 0, 0, 0], ["O", "2i", 0.0524, 0.8297, 0.7316], ["O", "2i", 0.1746, 0.287, 0.932], ["O", "2i", 0.3056, 0.9412, 0.1951], ["O", "2i", 0.4422, 0.4994, 0.5861]], "relaxed_in": "r²SCAN", "starting_structure": "a calculated one from the Alexandria database"}, "ground_state": {"method": "r²SCAN", "program": "The DFT code, and the DFT code for spin–orbit coupling, in r²SCAN's locally collinear form", "energy_above_hull_meV_per_atom": 27, "band_gap_eV": 0.0, "band_gap_with_spin_orbit_eV": 0.15, "magnetic_order": "ferromagnetic"}, "notes_on_the_results": {"notes": ["Both edges belong to the majority spin.", "HSE06 can hold up moments and open a false gap in a compound of a 4d or 5d metal that is really a metal, as many ruthenates and molybdates are.", "The structure was relaxed as a metal's, since r²SCAN leaves it no gap.", "The remaining notes are on the crystal's structure and ground state.", "The crystal's relaxation moved far from the starting structure.", "The crystal's relaxation began in space group R-3 with 15 atoms in the primitive cell, and didn't keep that symmetry.", "The crystal's O₂ or O₃ groups have unpaired electrons, which r²SCAN spreads into a band. The superoxides of K, Rb and Cs are really insulators (Kováčik et al., 2012, arXiv:1206.1423), and this crystal may well be one too.", "The run with the coupling has a gap of 0.15 eV, and the ground state has none without it, where one under 0.05 eV counts as none. The spins' common axis was held where it started, and another may be lower in energy.", "With spin–orbit coupling, Ir's spin density can point many ways within each atom, and r²SCAN has no unique form for that. The run with it takes the locally collinear form, which follows the spin's direction at each point. The gap and Ir's spin can depend strongly on that choice, and on the code. The projected form, which is the DFT code's default and takes only the spin along one axis, tends to give narrower gaps, and the multicollinear form wider ones. None is known to be the most accurate."]}, "run_times": {"this_property": ["HSE06 single point with band energies, 4 runs (15 atoms, 100 k-points, spin-polarised): from 8.4 min (bands at 7 k-points) to 29 min (bands at 15 k-points) on 16 vCPUs, summing to 57 min."]}}